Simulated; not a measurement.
{"formula": "PrNi2Bi2", "space_group": "P4/nmm", "property": "orbital make-up of the electronic states", "method": {"name": "r²SCAN, with Löwdin's projections of the states", "program": "our DFT code", "known_error": "In our tests on 61 crystals, our DFT code and VASP agreed within 0.05 eV on a centre and 1 point on a share nine times in ten, but another choice of orbitals often changes a share by 10 to 60% of itself, and typically moves a centre by 0.1 eV, or by 0.3 for an early metal's d and 0.7 for a metal's p."}, "notes": ["Our DFT code projects the states on free atoms' orbitals, made orthogonal by Löwdin's method, and our own script averages over energy, so counts and shares are approximate.", "A shell's centre is the mean energy of the middle 80% of its filled states, over all its element's atoms, and its marks are the means around their 10% and 90% points. Its count includes its share of the bonds, so a formally empty shell has one too.", "Energies are from the Fermi level, and states are counted down to −12 eV, or −17 for Pr 5d, Bi 6s and Bi 6p. A shell may have gaps between its marks, so its centre is a mean and needn't be a level. Weight in a distant band can pull a mark far out, and the centre too.", "Densities of states are of both spins, and are converged to about 5%, except beside narrow peaks and in dips. Those at the Fermi level are averaged over about 0.1 eV, so beside a steep edge they take in its tail.", "The rest of the states lies in shells that aren't named, such as most elements' outer s, or in no orbital, as between the atoms. Most metals' empty p shells aren't projected on, so their neighbours' counts and shares take in part of that weight.", "The d shell of Pr is wide enough to take in part of the neighbours' states, so its weight in the filled states and at the Fermi level can be too high.", "These states are calculated without spin–orbit coupling, which would split Bi 6p.", "The remaining notes are on the crystal's structure and ground state.", "Pr is calculated as trivalent, with its 4f electrons held in the core, so their moment and levels are left out. Its PAW file is pslibrary's, regenerated with an added f projector that was set by agreement with VASP.", "The ground state's values with spin–orbit coupling are our DFT code's without it, plus the changes that VASP finds in r²SCAN, since our DFT code can't add it with our PAW files that hold 4f electrons in the core."], "caution": "The crystal's structure or ground state is in some doubt; see the notes after the results.", "values": {"filled_shells": {"Pr 5d": {"electrons_per_atom": 2.3, "centre_eV": -2.37, "lower_mark_eV": null, "upper_mark_eV": -0.4}, "Ni 3d": {"electrons_per_atom": 9.0, "centre_eV": -1.69, "lower_mark_eV": -3.1, "upper_mark_eV": -0.8}, "Bi 6s": {"electrons_per_atom": 1.7, "centre_eV": -11.63, "lower_mark_eV": -12.8, "upper_mark_eV": -7.0}, "Bi 6p": {"electrons_per_atom": 3.5, "centre_eV": -3.65, "lower_mark_eV": -5.6, "upper_mark_eV": -1.2}}, "states_at_the_fermi_level_per_eV_per_atom": 0.43, "mean_states_per_eV_per_atom_in_ranges_from_the_fermi_level": {"−1.5 to 0 eV": 1.14, "−0.3 to 0 eV": 0.52, "0 to 0.3 eV": 0.38, "0 to 1.5 eV": 0.38}, "shares_at_the_fermi_level_percent": {"Ni 3d": 45, "Bi 6p": 24, "Pr 5d": 23, "Bi 6s": 3, "the rest": 6}, "states_at_the_fermi_level_per_eV_per_atom_of_its_element": {"Pr 5d": 0.48, "Ni 3d": 0.48, "Bi 6s": 0.027, "Bi 6p": 0.26}}, "structure": {"origin_choice": 2, "cell": {"a": 4.634, "c": 10.125}, "sites": [["Pr", "2c", 0.25, 0.25, 0.2317], ["Ni", "2a", 0.75, 0.25, 0], ["Ni", "2c", 0.25, 0.25, 0.6235], ["Bi", "2b", 0.75, 0.25, 0.5], ["Bi", "2c", 0.25, 0.25, 0.8755]], "relaxed_in": "r²SCAN", "starting_structure": "a calculated one from the Materials Project"}, "ground_state": {"method": "r²SCAN", "program": "our DFT code", "energy_above_hull_meV_per_atom": 117, "magnetic_order_without_4f_moments": "none"}, "notes_on_the_results": {"notes": ["Part of Pr 5d lies far down, among the s bands, which pull its lower mark down to −7.5 eV, so that isn't given as a value.", "Within 1.5 eV of the Fermi level the density of states, per eV and atom and averaged over about 0.1 eV, is highest (3.06) at the lower end of that range. Within 1.5 eV of the Fermi level it is lowest (0.28) at +0.90 eV.", "The remaining notes are on the crystal's structure and ground state.", "Learned potentials relaxed some other structures of this formula and put them higher, and DFT didn't calculate them, so one may still be lower."]}, "run_times": {"this_property": ["Our DFT code, r²SCAN single point with density of states (10 atoms, 256 k-points, 1,372-point k-mesh for the density of states): 27 s on 16 vCPUs (AMD EPYC)."]}}